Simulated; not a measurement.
{"formula": "Cr2RuIr5", "space_group": "Amm2", "property": "plasma frequency and Fermi velocity", "method": {"name": "r²SCAN", "program": "The DFT code and BoltzTraP2 26.3.1", "known_error": "In our tests on 28 metals, its plasma frequencies missed the measured ones by 13% in the median and were mostly too high, most of all in the magnets Fe and FeSn, at 1.7 and 2.6 times the measured."}, "notes": ["BoltzTraP2 interpolated the bands from 806 irreducible k-points. The sums over the Fermi surface are at 300 K, without spin–orbit coupling. The plasma frequency is Drude's, unscreened. All electrons are taken to have one mean free path λ, which isn't calculated. Correlations that make electrons heavier are left out.", "These are the figures of the magnetic order that is given, and can change much with that order.", "The remaining notes are on the crystal's structure and ground state.", "r²SCAN puts the magnetic metals Cr, Fe and Co too low in energy beside many of their compounds, so one that has been made can seem unstable, most of all where that element is among its competing phases.", "The magnetic orders were compared without spin–orbit coupling, which is strong on Ru, and can change which is lowest.", "r²SCAN can give a metal moments that are too large, or that the real one lacks, and can choose the wrong order."], "values": {"plasma_frequency_eV": 5.94, "rms_fermi_velocity_1e5_m_per_s": 4.98, "resistivity_times_mean_free_path_1e-16_ohm_m2": 7.61, "lowest_plasma_frequency_eV": 5.61, "highest_plasma_frequency_eV": 6.51, "resistivity_times_mean_free_path_along_best_axis_1e-16_ohm_m2": 6.31, "resistivity_times_mean_free_path_along_worst_axis_1e-16_ohm_m2": 8.5, "spin_polarisation_of_current_percent": 36}, "structure": {"cell": {"a": 4.303, "b": 5.406, "c": 9.364}, "sites": [["Cr", "2a", 0, 0, 0], ["Cr", "2b", 0.5, 0, 0.3329], ["Ru", "2a", 0, 0, 0.4989], ["Ir", "2b", 0.5, 0, 0.8346], ["Ir", "4d", 0, 0.2482, 0.251], ["Ir", "4e", 0.5, 0.2486, 0.0821]], "relaxed_in": "r²SCAN", "starting_structure": "a calculated one from the Open Quantum Materials Database"}, "ground_state": {"method": "r²SCAN", "program": "dft", "energy_above_hull_meV_per_atom": 26, "magnetic_order": "ferrimagnetic"}, "notes_on_the_results": {"notes": ["The plasma frequency is 6.51 eV along a, 5.64 along c and 5.61 along b, with a root mean square of 5.94.", "The resistivity times λ is 6.31 × 10⁻¹⁶ Ω m² along a, 8.46 along c and 8.50 along b, with a harmonic mean of 7.61.", "The mean plasma frequency is 4.89 eV for the majority spin and 3.36 eV for the minority spin, which add in squares. In these sums the two spins have 0.43 and 0.31 states per eV and atom, with root-mean-square velocities of 5.37 and 4.38 × 10⁵ m/s. With one relaxation time, the current's spin polarisation is 36%, in favour of the majority spin."]}, "run_times": {"this_property": ["r²SCAN single point with band energies, 6 runs (8 atoms, 864 k-points, spin-polarised): from 31 s (bands at 125 k-points) to 42 s (bands at 403 k-points) on 16 vCPUs (AMD EPYC), summing to 3.9 min.", "BoltzTraP2, band interpolation and Boltzmann transport, 3 runs (8 atoms): from 20 s (18 bands, 125 irreducible k-points) to 30 s (20 bands, 806 irreducible k-points) on 4 vCPUs (AMD EPYC), summing to 73 s.", "Together these used 67 vCPU-minutes."]}}